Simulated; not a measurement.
{"formula": "C18H14Cl4CuN4O10", "space_group": "P-1", "property": "orbital make-up of the electronic states", "method": {"name": "r²SCAN+rVV10, with Löwdin's projections of the states", "program": "our DFT code", "known_error": "In our tests on 61 crystals, our DFT code and VASP agreed within 0.05 eV on a centre and 1 point on a share nine times in ten, but another choice of orbitals often changes a share by 10 to 60% of itself, and typically moves a centre by 0.1 eV, or by 0.3 for an early metal's d and 0.7 for a metal's p."}, "notes": ["Our DFT code projects the states on free atoms' orbitals, made orthogonal by Löwdin's method, and our own script averages over energy, so counts and shares are approximate.", "A shell's centre is the mean energy of the middle 80% of its filled states, over all its element's atoms, and its marks are the means around their 10% and 90% points. Its count includes its share of the bonds, so a formally empty shell has one too.", "Energies are from the valence-band top, and states are counted down to −12 eV. A shell may have gaps between its marks, so its centre is a mean and needn't be a level. Weight in a distant band can pull a mark far out, and the centre too.", "The shares of the highest filled and the lowest empty state are means over any states that are degenerate with them. Those within 0.3 eV can differ, since a flatter band nearby can outweigh that state.", "The rest of the states lies in shells that aren't named, such as most elements' outer s, or in no orbital, as between the atoms. Most metals' empty p shells aren't projected on, so their neighbours' counts and shares take in part of that weight.", "The remaining notes are on the crystal's structure and ground state.", "r²SCAN binds monovalent Cu in oxides too weakly against divalent Cu and the metal, by about 0.1 eV for each Cu atom in our test against measurement. So it makes Cu₂O unstable against CuO and Cu, though the real one is stable. r²SCAN binds monovalent Cu in halides too weakly against divalent Cu and the metal, by 0.3 to 0.5 eV for each Cu atom in our tests against measurement. So it makes the real CuCl, CuBr and CuI unstable, and halides with less Cu too stable.", "Without a U, the gap in r²SCAN+rVV10 of a compound with moments on an open d shell can be several times too narrow.", "r²SCAN+rVV10 can choose the wrong magnetic order, or give one to a crystal that really has none."], "caution": "Some of these results are doubtful; see the notes after them.", "values": {"filled_shells": {"Cu 3d": {"electrons_per_atom": 9.2, "centre_eV": -2.32, "lower_mark_eV": -4.8, "upper_mark_eV": -0.6}, "C 2p": {"electrons_per_atom": 2.3, "centre_eV": -5.86, "lower_mark_eV": -10.0, "upper_mark_eV": -1.1}, "O 2p": {"electrons_per_atom": 4.7, "centre_eV": -4.35, "lower_mark_eV": -8.0, "upper_mark_eV": -1.2}, "N 2p": {"electrons_per_atom": 3.2, "centre_eV": -6.43, "lower_mark_eV": -10.8, "upper_mark_eV": -3.2}, "H 1s": {"electrons_per_atom": 0.5, "centre_eV": -7.59, "lower_mark_eV": -10.4, "upper_mark_eV": -5.8}, "Cl 3p": {"electrons_per_atom": 5.1, "centre_eV": -3.72, "lower_mark_eV": -6.8, "upper_mark_eV": -1.8}}, "shares_within_0.3_eV_of_the_valence_band_top_percent": {"C 2p": 41, "O 2p": 26, "Cl 3p": 16, "Cu 3d": 14, "the rest": 2}, "shares_within_0.3_eV_of_the_conduction_band_bottom_percent": {"O 2p": 37, "C 2p": 36, "Cu 3d": 23, "the rest": 3}, "shares_of_the_highest_filled_state_percent": {"C 2p": 51, "O 2p": 23, "Cl 3p": 21, "Cu 3d": 3, "the rest": 2}, "shares_of_the_lowest_empty_state_percent": {"Cu 3d": 67, "O 2p": 24, "C 2p": 3, "the rest": 5}, "other_spins_edge_below_the_valence_band_top_eV": 0.03, "other_spins_edge_above_the_conduction_band_bottom_eV": 0.05, "top_and_bottom_have_opposite_spins": false}, "structure": {"cell": {"a": 8.08, "b": 8.521, "c": 9.115, "alpha": 68.8, "beta": 69.87, "gamma": 69.06}, "sites": [["Cu", "1a", 0, 0, 0], ["C", "2i", 0.1046, 0.1683, 0.4707], ["C", "2i", 0.154, 0.6654, 0.9683], ["C", "2i", 0.1914, 0.6694, 0.1178], ["C", "2i", 0.2241, 0.5129, 0.9206], ["C", "2i", 0.2726, 0.9609, 0.3485], ["C", "2i", 0.2986, 0.5218, 0.2034], ["C", "2i", 0.3383, 0.3609, 0.0026], ["C", "2i", 0.3325, 0.9286, 0.4818], ["C", "2i", 0.3835, 0.3688, 0.1506], ["O", "2i", 0.0532, 0.8078, 0.8982], ["O", "2i", 0.1193, 0.8127, 0.1568], ["O", "2i", 0.2803, 0.056, 0.8374], ["O", "2i", 0.4039, 0.2204, 0.9669], ["O", "2i", 0.4915, 0.2399, 0.2168], ["N", "2i", 0.1305, 0.1098, 0.345], ["N", "2i", 0.2261, 0.0599, 0.5549], ["H", "2i", -0.0002, 0.28, 0.5022], ["H", "2i", 0.0533, 0.1635, 0.2607], ["H", "2i", 0.24, 0.0731, 0.659], ["H", "2i", 0.3167, 0.1342, 0.8703], ["H", "2i", 0.3176, 0.8926, 0.257], ["H", "2i", 0.3803, 0.9475, 0.8439], ["H", "2i", 0.4383, 0.8252, 0.5325], ["Cl", "2i", 0.177, 0.5057, 0.7524], ["Cl", "2i", 0.3355, 0.524, 0.3783]], "relaxed_in": "r²SCAN+rVV10", "starting_structure": "a measured one from the Crystallography Open Database"}, "ground_state": {"method": "r²SCAN+rVV10", "program": "our DFT code", "energy_above_hull_meV_per_atom": 272, "magnetic_order": "ferromagnetic", "kind_of_order_is_decided_in_this_method": false}, "notes_on_the_results": {"notes": ["What a shell has below the lowest energy that is counted, as in the 2s bands of N, O and F, is left out, so its count can be short. That limit may run through a band here, so the marks and centres of N 2p and H 1s may depend on it.", "The remaining notes are on the crystal's structure and ground state.", "Its volume ends 6% smaller than in the measured structure from which it began. The calculation leaves out thermal and zero-point expansion.", "The magnetic order is undecided, since the lowest states are too close to rank with confidence. The spins lie 8.1 Å or more apart and hardly couple, so they would be paramagnetic at all but the lowest temperatures."]}, "run_times": {"this_property": ["Our DFT code, r²SCAN+rVV10 single point with density of states (51 atoms, 48 k-points, 448-point k-mesh for the density of states, spin-polarised): 9.2 min on 16 vCPUs (Intel Xeon)."]}}